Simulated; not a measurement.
{"formula": "Hf6CrAs2", "space_group": "P-62m", "property": "Bader charges", "method": {"name": "r²SCAN, with Bader's analysis of the density", "program": "our DFT code", "known_error": "In our tests on over 100 crystals, our DFT code's and VASP's mean charges of an element differed by 0.01 e in the median, and by about 0.3 e at most, in perchlorates, where our DFT code's match a calculation with all the electrons."}, "notes": ["Sites are numbered by element in the order of the structure's list, and are given only where an element's atoms differ by 0.05 e or more.", "A Bader charge is not an oxidation state: in a salt it's usually smaller, and in an alloy it also counts how the atoms share the space.", "Our own script averages the atoms' charges, and gives any maximum of the density on a bond between two like atoms of a non-metal or metalloid to those atoms.", "Electrons between the atoms, as in an electride, count as an atom's unless the density has a maximum there.", "The values leave out spin–orbit coupling.", "The remaining notes are on the crystal's structure and ground state.", "r²SCAN puts the magnetic metals Cr, Fe and Co too low in energy beside many of their compounds, so one that has been made can seem unstable, most of all where that element is among its competing phases.", "r²SCAN can give a metal moments that are too large, or that the real one lacks, and can choose the wrong order."], "structure": {"cell": {"a": 7.401, "c": 3.629}, "sites": [["Hf", "3f", 0.4082, 0, 0], ["Hf", "3g", 0.7496, 0, 0.5], ["Cr", "1a", 0, 0, 0], ["As", "2d", "1/3", "2/3", 0.5]], "relaxed_in": "r²SCAN", "starting_structure": "a calculated one from the Open Quantum Materials Database"}, "values": {"mean_charges_e": {"Hf": 0.91, "Cr": -1.68, "As": -1.89}, "charges_of_unlike_sites_e": {"Hf1": 1.02, "Hf2": 0.8}, "mean_basin_volumes_Å3": {"Hf": 17.2, "Cr": 20.0, "As": 24.5}}, "ground_state": {"method": "r²SCAN", "program": "our DFT code", "energy_above_hull_meV_per_atom": 89, "magnetic_order": "antiferromagnetic"}, "run_times": {"this_property": ["Our DFT code, r²SCAN single point with Bader charges (18 atoms, 336 k-points, spin-polarised): 2.7 min on 16 vCPUs (AMD EPYC)."]}}